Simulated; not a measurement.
{"fragment": "SiH2I", "formula": "SiH2I", "face": "C54-TiSi₂(131)", "about": "Part of a network of reactions for the thermal atomic layer deposition of TiSi2 on itself. The slab was cut from the crystal at rev-vdW-DF2's lattice (a = 4.805, b = 8.267, c = 8.541 Å), and is 7.5 Å thick, with its lowest 50% of atoms held and Si and Ti outermost. In rev-vdW-DF2 its surface energy is 10% above that of the lowest face that was tried, (111), at chemical potentials midway between those of the film's equilibria with its two neighbouring solids. In rev-vdW-DF2's tests of this slab with Cl, CO and an adatom, a finer k-mesh than the energies' moved an energy of adsorption by up to 0.01 eV (0.8%), a wider cell (where the site was the same) by 0.008 eV (0.5%), and more held layers by 0.01 eV (0.7%), where the percentages are of those energies' mean size. By rev-vdW-DF2's static energies this ending would take up more Si even at the film's Si-poor limit, so a lone fragment here binds to a face that would probably be partly covered. The film is taken to be this form of the crystal, though it may grow in another, or be amorphous.", "method": "Plane-wave PAW DFT. rev-vdW-DF2 made the structures and vibrations, from starts that learned potentials proposed, and r²SCAN+rVV10, optB88-vdW and RPBE are single points on those structures. optB88-vdW is close kin to rev-vdW-DF2, so their agreement shows little, and RPBE has no dispersion, so it binds large fragments too weakly. A star marks what is adsorbed. Each fragment is alone in its cell on a clean face, where a film that grows is crowded and rough. Energies are electronic, with no zero-point energy unless they say so. The slab is Ti24Si48, with its lowest 36 atoms held, in a cell of 1.11 nm² by 25 Å, with a dipole correction. Its k-mesh is 2×2 shifted for structures and 3×3 shifted for energies, which are extrapolated from a Gaussian smearing of 0.2 eV. Each energy had a search for lower electronic states. rev-vdW-DF2's also tested for a magnet, and the other methods have spin only where it found one. Free molecules and solids were relaxed in rev-vdW-DF2 too, in cells and meshes of their own, and each method has one cutoff for them and the slab. Atoms count as bonded within 1.22 times the sum of their covalent radii plus 0.1 Å, and hollows of different stacking aren't told apart. Wavenumbers are with the slab held still, so by the reduced mass the stretch of a bond to one of its atoms is too low, by up to about half where that atom is much the lighter.", "search": "The learned potential PET-MAD relaxed 40 starts, which were made by docking it at random sites. It then tried 16 changes to the lowest. Another learned potential relaxed 96 more starts. DFT relaxed 3 of the proposed structures.", "known_errors": ["Against 9 binding energies of H, O and small molecules on Ru, Rh and Ir, derived from measurements, the mean absolute error was 0.33 eV (29% of the mean size) in rev-vdW-DF2, 0.49 (43%) in r²SCAN+rVV10, 0.33 (29%) in optB88-vdW and 0.29 (25%) in RPBE. In rev-vdW-DF2, all of them were too strong. RPBE's error is mostly that of NH₃ and two alkanes, which it binds too weakly or not at all. In rev-vdW-DF2, 7 differences between them of over 0.2 eV (0.61 on average) were 25% off, and 100% had the right sign. So rev-vdW-DF2 missed our pass mark (0.2 eV and 25%, with differences under 50% off and 85% right in sign). Trends between faces are barely tested. No measured case had a halogen, a precursor or a large ligand, or was on Mo or a compound.", "A random 75 early fragments were searched again, about three times as hard and from another seed. In rev-vdW-DF2 that found a state over 0.1 eV lower (3% of a mean formation energy) in 6 of them, by at most 0.8 eV. The larger ones among them had had about 50 to 65 starts on PET-MAD, where later ones have 112."], "first_starts_that_became_something_else_on_PET-MAD": {"SiH2* + I*": 25, "SiHI* + H*": 2}, "formation_energy_eV": {"reaction": "SiH4(g) + HI(g) → SiH2I* + 1.5 H2(g)", "rev-vdW-DF2": -2.64, "r²SCAN+rVV10": -2.63, "optB88-vdW": -2.58, "RPBE": -1.69, "range": "0.95 eV, 40% of their mean size (0.06 eV without RPBE)", "signs": "agree"}, "in_rev-vdW-DF2": {"bonded": "Si to 2 Ti; H to 1 Ti; I to 1 Ti", "bonds_to_the_slab_Å": {"Si1–Ti(s)": [2.53, 2.73], "H2–Ti(s)": [1.95], "I4–Ti(s)": [2.82]}, "own_bonds_Å": {"Si1–H2": 1.6, "Si1–H3": 1.5, "Si1–I4": 2.9}, "bader_charge_e": -0.69, "bader_charges_e": {"Si1": 1.06, "H2": -0.67, "H3": -0.62, "I4": -0.46}, "work_function_eV": {"clean": 4.38, "with_it": 4.69}, "d_band_centre_of_the_bonded_atoms_when_clean_eV": 1.04, "largest_move_of_a_slab_atom_Å": 0.14, "wavenumbers_cm-1": "43 55 72 108 192 259 450 560 636 1216 1596 2086", "poses_and_their_eV_above_it_on_the_structures_mesh": [["Si to 2 Ti; H to 1 Ti; I to 1 Ti", 0.0], ["Si to 3 Si and 2 Ti; H to 1 Ti (×2)", 0.28], ["Si to 1 Si and 1 Ti; H to 1 Ti; I to 1 Ti", 0.33]], "structure_Å": "Si1 0.00 0.00 1.68; H2 -0.30 1.56 1.83; H3 0.56 -0.15 3.07; I4 -2.72 -0.46 2.57; Ti(s) 0.71 -0.84 -0.59; Ti(s) -0.21 2.11 -0.03; Ti(s) -3.82 -1.09 0.05"}, "run_times": ["a search for a fragment's poses with the learned potential PET-MAD (76 atoms): 118 s on 16 vCPUs (AMD EPYC).", "relaxations with a learned potential, and not DFT (76 atoms): 8 s on one shared H100.", "rev-vdW-DF2 relaxation of a slab, 4 runs (72 to 76 atoms): 31 to 126 s each on 16 vCPUs (AMD EPYC, Intel Xeon).", "rev-vdW-DF2 single point on a slab, with a search for lower electronic states, 3 runs (72 to 76 atoms): 14 to 376 s each on 16 vCPUs (AMD EPYC, Intel Xeon).", "r²SCAN+rVV10 single point on a slab, with a search for lower electronic states, 2 runs (72 to 76 atoms): 104 to 285 s each on 16 vCPUs (AMD EPYC, Intel Xeon).", "optB88-vdW single point on a slab, with a search for lower electronic states, 2 runs (72 to 76 atoms): 31 to 46 s each on 16 vCPUs (AMD EPYC, Intel Xeon).", "RPBE single point on a slab, with a search for lower electronic states, 2 runs (72 to 76 atoms): 31 to 40 s each on 16 vCPUs (AMD EPYC, Intel Xeon).", "rev-vdW-DF2 force constants of an adsorbate by finite differences in the DFT code (76 atoms): 434 s on 16 vCPUs (AMD EPYC)."]}